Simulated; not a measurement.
{"formula": "HoWB4", "space_group": "Pbam", "property": "surface energy and band edges", "of": {"face": "(0 1 0)", "termination": "B, with B at 0.08 Å and Ho at 0.51 Å beneath it as cut"}, "method": {"name": "r²SCAN on a slab, with HSE06 for the band edges that are marked so", "program": "our DFT code", "known_error": "In our tests on ten faces, ionisation energies were on average 0.4 eV off in HSE06 and 0.8 in r²SCAN, and up to 1.1 and 1.7 too low (MgO), and seven faces' affinities 0.3 and 0.4 eV off on average, and up to 0.9 and 1.2; the surface energy is untested."}, "notes": ["The band edges given are the crystal's own.", "Broken B–B bonds may be left dangling, and a face that rebonds can have a far lower energy and other band edges.", "The surface stress is rough: in our test on one face of a metal, it went from 0.8 to 1.9 N/m with the mesh and the thickness.", "The cut breaks 36.9 Ho–B (2.72 to 2.80 Å), 9.2 B–B (1.80 Å) and 9.2 Ho–W (3.10 Å) bonds per nm², for the two new faces together.", "The band edges leave out the 4f levels of Ho, which may really lie in the gap and set the ionisation energy or the affinity.", "The slab is bare and stoichiometric. A learned potential (PET-OMat) chose its cut and starting positions, from which r²SCAN relaxed it, with its middle held. A reconstruction may have been missed.", "The values leave out spin–orbit coupling.", "The remaining notes are on the crystal's structure and ground state.", "Ho is calculated as trivalent, with its 4f electrons held in the core, so their moment and levels are left out. Its PAW file is pslibrary's, regenerated with an added f projector that was set by agreement with VASP.", "In an intermetallic compound, boride, carbide or silicide of a transition metal, the gap in r²SCAN can be too wide as well as too narrow.", "The ground state's values with spin–orbit coupling are our DFT code's without it, plus the changes that VASP finds in r²SCAN, since our DFT code can't add it with our PAW files that hold 4f electrons in the core."], "caution": "Some of these results are doubtful; see the notes after them.", "values": {"surface_energy_J_per_m2": 2.83, "ionisation_energy_eV": 4.54, "electron_affinity_eV": 4.27, "ionisation_energy_hse06_eV": 4.67, "electron_affinity_hse06_eV": 4.27, "work_function_eV": 4.42, "gap_at_face_eV": 0.0, "tensile_surface_stress_averaged_over_directions_N_per_m": 0.0, "outer_atoms_move_out_from_slab_middle_A": {"B": -0.15}}, "structure": {"cell": {"a": 6.009, "b": 11.61, "c": 3.608}, "sites": [["Ho", "4g", 0.1275, 0.1493, 0], ["W", "4g", 0.1303, 0.4159, 0], ["B", "4h", 0.0236, 0.6935, 0.5], ["B", "4h", 0.114, 0.5475, 0.5], ["B", "4h", 0.1335, 0.9681, 0.5], ["B", "4h", 0.213, 0.8136, 0.5]], "relaxed_in": "r²SCAN", "starting_structure": "a calculated one from the Materials Project", "slab": {"atoms": 48, "thickness_A": 23.2, "surface_cell": {"a": 3.61, "b": 6.01, "gamma": 90.0}}}, "ground_state": {"method": "r²SCAN", "program": "our DFT code", "energy_above_hull_meV_per_atom": 0, "magnetic_order_without_4f_moments": "none"}, "notes_on_the_results": {"notes": ["The face has states of its own at the Fermi level. Moments or a larger reconstruction could open a gap and lower the energy.", "HSE06 was run on a mesh that is coarse for a slab with no gap, so its band edges are less sure."]}, "run_times": {"this_property": ["The learned potential PET-OMat, first guess at the structure, which DFT may not use (24 atoms): 11 s on 4 vCPUs (AMD EPYC).", "The learned potential PET-OMat, screening and relaxations of candidate slabs, 3 runs (at most 128 atoms): from 48 s (1 face) to 4.1 min (14 faces) on 16 vCPUs, summing to 6.4 min.", "Our DFT code, r²SCAN relaxation in a fixed cell, 9 runs (cell with vacuum): from 12 s (24 atoms, 28 k-points, 7 steps) to 4.9 min (192 atoms, 12 k-points, 8 steps) on 16 vCPUs, summing to 17 min.", "Our DFT code, r²SCAN single point, 11 runs: from 20 s (48 atoms, 12 k-points, cell with vacuum) to 6.1 min (192 atoms, 30 k-points, cell with vacuum) on 16 vCPUs, summing to 20 min.", "Our DFT code, r²SCAN single point (24 atoms, 24 k-points, cell with vacuum): 22 s on 4 vCPUs (Intel Xeon).", "Our DFT code, HSE06 single point with band energies, 3 runs (24 atoms, 64 k-points): from 4.2 min (bands at 6 k-points) to 6.6 min (bands at 8 k-points) on 16 vCPUs (AMD EPYC), summing to 17 min.", "Our DFT code, r²SCAN single point with band energies, 2 runs (24 atoms, bands at 1 k-point): 10 s (72 k-points) and 14 s (64 k-points) on 4 vCPUs (Intel Xeon).", "Our DFT code, HSE06 single point, unfinished (120 atoms, 6 k-points, cell with vacuum): 5.0 h on 32 vCPUs (Intel Xeon).", "Our DFT code, HSE06 single point, 2 runs (cell with vacuum): 3.3 min (24 atoms, 24 k-points) and 22 min (48 atoms, 12 k-points) on 16 vCPUs (Intel Xeon).", "Together these used 183 vCPU-hours.", "These runs were for 3 cuts of its faces together."]}}